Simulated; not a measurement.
{"formula": "NiTiO3", "space_group": "R-3", "property": "relaxed structure and ground state", "method": {"name": "r²SCAN", "program": "dft", "in_general": "The crystal is relaxed with density functional theory in a plane-wave PAW code, using r²SCAN, a meta-GGA functional, with spin. DFT starts from a learned potential's guess (PET-MAD or PET-OMat) where that lies near the starting structure, and from the starting structure too where the guess goes far. A few collinear magnetic orders are tried wherever a moment survives, and the relaxation keeps the starting symmetry unless such an order lowers it. All this is at 0 K, for perfectly ordered crystals, without zero-point energy, spin–orbit coupling, a Hubbard U or long-range dispersion forces."}, "values": {"volume_Å3_per_atom": 10.0, "density_g_per_cm3": 5.13, "formation_energy_eV_per_atom": -2.476, "cohesive_energy_eV_per_atom": 6.05, "band_gap_eV": 2.36, "least_direct_gap_eV": 2.43, "magnetic_order": "antiferromagnetic", "net_spin_moment_μB_per_formula_unit": 0.0, "largest_atomic_spin_moment_μB": 1.62}, "structure": {"cell": {"a": 5.025, "c": 13.726}, "sites": [["Ni", "6c", 0, 0, 0.1507], ["Ti", "6c", 0, 0, 0.3567], ["O", "18f", 0.0141, 0.6997, 0.2528]], "relaxed_in": "r²SCAN", "starting_structure": "a measured one from the Crystallography Open Database", "before_relaxation": {"space_group": "R-3", "cell": {"a": 5.032, "c": 13.792}, "sites": [["Ni", "6c", 0, 0, 0.1494], ["Ti", "6c", 0, 0, 0.3555], ["O", "18f", 0.0178, 0.7027, 0.2545]]}}, "measured": ["Measured at an unlisted temperature: a = 5.032 Å and c = 13.792 Å (Liferovich and Mitchell, Physics and Chemistry of Minerals, 2005; COD 9007389). The relaxed volume is 0.8% smaller. In the measured cell, the relaxed fractional coordinates put every atom within 0.03 Å of its measured place."], "notes_on_the_results": {"notes": ["Relaxed NiTiO₃: space group R-3, 10 atoms in the primitive cell, 10.00 Å³ per atom, 5.13 g/cm³", "Neighbours: Ni has 6 O (3 at 2.04 and 3 at 2.09 Å) [NiO₆ octahedron, angles 80 to 100°]. Ti has 6 O (3 at 1.87 and 3 at 2.10 Å) [TiO₆ octahedron, uneven bonds, angles 79 to 104°]. O has 2 Ti at 1.87 and 2.10 Å and 2 Ni at 2.04 and 2.09 Å. The shortest Ni–Ti distance is 2.83 Å, Ni–Ni 2.93 Å and Ti–Ti 2.97 Å.", "Formation energy: −2.476 eV per atom, from ferromagnetic fcc Ni (space group Fm-3m), ω-Ti (space group P6/mmm, lower in r²SCAN than its usual form) and O₂ molecules.", "Cohesive energy: 6.05 eV per atom, from free atoms. The elements' own are Ni 4.65, Ti 4.68, O 2.84. The calculated values leave out spin–orbit coupling, which lowers the cohesive energy of this crystal by 0.03 eV per atom, to 6.02. That estimate has only the changes in the elements' own cohesive energies.", "Magnetism: antiferromagnetic, with no net moment. Spins are parallel out to 2.93 Å, and opposed in all of the Ni–Ni pairs at 4.14 Å and in none at 5.02 Å. The spins form alternating (001) layers, 4.6 Å apart. The moments within atomic spheres, whose radii are about 0.4 of each atom's shortest bond and so grow with it, are Ni ±1.62, Ti ±0.04, O ±0.07 μB.", "This is the lowest state found from nine collinear starts. On the structure relaxed from parallel spins, rougher runs with fewer k-points give the states these energies in meV per Ni, by the share of Ni–Ni pairs that are opposed: this order (none at 2.93 Å and all at 4.14 Å), −4.7; all at 2.93 Å and all at 4.14 Å, −2.5; all at 2.93 Å and none at 4.14 Å, −2.3; 2/3 at 2.93 Å and none at 4.14 Å, −2.1; parallel, 0. With the full k-points, and relaxed only where that promised a gain, this state lies 4.8 meV per Ni below parallel spins. Relaxing this order promised next to no gain, so its structure is the one to which the parallel start relaxed. The list leaves out further states, from −1.7 up.", "Band gap (r²SCAN): 2.36 eV, indirect. The least direct gap is 2.43 eV. That is in the zone of the magnetic cell, which is twice as large as the crystal's primitive cell and folds its bands."]}, "run_times": {"this_calculation": ["r²SCAN single point, 10 runs: from 4 s (10 atoms, 4×4×4 k-mesh, light settings) to 28 s (10 atoms, 4×4×4 k-mesh, spin-polarised, light settings) on 4 vCPUs (Intel Xeon), summing to 2.8 min.", "r²SCAN single point, 3 runs (spin-polarised): from 10 s (10 atoms, 432 k-points) to 15 s (20 atoms, 256 k-points) on 16 vCPUs (Intel Xeon), summing to 36 s.", "r²SCAN relaxation (10 atoms, 98 k-points, spin-polarised, 6 steps): 25 s on 16 vCPUs (Intel Xeon).", "r²SCAN single point with band energies, 3 runs (20 atoms, 256 k-points, spin-polarised): from 15 s (bands at 15 k-points) to 20 s (bands at 46 k-points) on 16 vCPUs (Intel Xeon), summing to 53 s.", "Together these used 42 vCPU-minutes."]}}